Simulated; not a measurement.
{"formula": "Sc6GaSn2", "space_group": "P-62m", "property": "optical response and colour of a metal", "method": {"name": "r²SCAN", "program": "dft", "known_error": "In our tests on 21 metals, its reflectance near 633 nm missed the measured one by 4 percentage points in the median, but by 19 to 28 in copper, TiN and AuAl₂, and in an earlier test by 38 in VN."}, "notes": ["The spectrum is that of independent particles, without local fields or spin–orbit coupling. The free electrons' damping isn't calculated, but taken as 0.1 eV. The transitions between bands are smeared by 0.1 eV, and their lifetimes, which would smooth peaks and dips, are left out.", "A reflectance is a flat surface's at normal incidence, and the colour is that of its mirror reflection in daylight. They and ε are means over polarisations. The film is free-standing and has that mean ε, and the sunlight is AM1.5G. The sphere is far smaller than the wavelength, and a value for a range is a mean over photon energy. The dip is the lowest clear local minimum from 390 to 750 nm, and its place is only rough.", "These are the figures of the magnetic order that is given, and can change much with that order. The plasma energy and colour can be far off if the moments are false.", "The lowest plasmon is taken as the first energy at which ε₁ rises through zero with an ε₂ under 2, or under 5 if that zero is sharp. The strongest peak of energy loss can lie far higher. Over 8 eV ε₁ often grazes zero, so the plasmon can be many eV wide, and another zero could have counted. Its energy hasn't been tested against measurement.", "The remaining notes are on the crystal's structure and ground state.", "r²SCAN can give a metal moments that are too large, or that the real one lacks, and can choose the wrong order."], "values": {"unscreened_plasma_energy_of_free_electrons_eV": 2.0, "least_unscreened_plasma_energy_over_polarisations_eV": 1.36, "polarisation_of_plasmon_and_onset": "along c", "lowest_plasmon_eV": 14.05, "interband_onset_eV": null, "reflectance_percent": {"450 nm": 44, "550 nm": 48, "633 nm": 55, "650 nm": 54}, "permittivity_at_633_nm": {"ε1": 1.0, "ε2": 22}, "dip_in_reflectance": {"wavelength_nm": 410, "reflectance_percent": 42}, "interband_ε2": {"0.5 eV": 29, "0.75 eV": 17, "1 eV": 12, "1.25 eV": 14, "1.5 eV": 24, "2 eV": 21, "3 eV": 11, "5 eV": 7.4}, "colour_CIELAB": {"L*": 75, "a*": 4, "b*": 6, "C*": 7}, "sunlight_absorbed_by_an_opaque_piece_percent": 52, "daylight_through_a_10_nm_film_percent": 29, "width_of_hyperbolic_range_eV": 0.0, "absorption_of_a_small_sphere_in_water_um2_per_um3": {"400 to 700 nm": 17, "700 to 1350 nm": 4.1}, "mean_interband_ε2_from_800_to_2500_nm": 18}, "structure": {"cell": {"a": 7.686, "c": 4.057}, "sites": [["Sc", "3f", 0.4045, 0, 0], ["Sc", "3g", 0.7564, 0, 0.5], ["Ga", "1a", 0, 0, 0], ["Sn", "2d", "1/3", "2/3", 0.5]], "relaxed_in": "r²SCAN", "starting_structure": "a calculated one from the Alexandria database"}, "ground_state": {"method": "r²SCAN", "program": "dft", "energy_above_hull_meV_per_atom": 0, "magnetic_order": "ferromagnetic"}, "notes_on_the_results": {"notes": ["The free electrons' plasma energy is 2.00 eV (1.4 across c and 2.9 along c). The plasmon is given for light polarised along c, where the crystal conducts best. That polarisation's ε₁ first rises through zero at 0.75 eV, but with an ε₂ of 19 that is too damped to count as a plasmon. The lowest zero that is sharp, or has little loss, is the plasmon at 14.05 eV.", "Up to 8 eV, the mean ε₂ of the transitions between bands has local peaks of 26 at 1.6 eV and 9.4 at 5.9 eV. For light polarised along c, the ε₂ of the transitions between bands is already over 1 at 0.3 eV, the lowest energy that is looked at, so no onset is given. A clear window, in which it stays under 1 just above the plasmon, is looked for only where the plasmon lies under 5 eV.", "At 633 nm, depending on the polarisation, it reflects 56% across c and 51% along c, a contrast of 5 points.", "Between 0.5 and 5 eV, a small sphere of it in water absorbs with its most prominent peak at 4.48 eV, where its cross-section for each volume is 55 μm² per μm³ and ε is −1.3 + 8.2i for the polarisation that absorbs most. The sphere's plasmon needs ε₁ near −3.5 and a small ε₂.", "From 3.19 eV to 3.66 eV, ε₁ is negative for one polarisation and positive for another, and that is the widest of several such stretches. But to count as hyperbolic it has to be larger in size than ε₂ in both, and no such range is 0.05 eV wide. Within that stretch it comes nearest at 3.48 eV, where ε is −0.98 + 8.1i across c and 1.1 + 9.0i along c."]}, "run_times": {"this_property": ["r²SCAN single point with independent-particle optics (9 atoms, 588 k-points, 147 bands, k·p interpolation between the k-points, spin-polarised): 3.7 min on 4 vCPUs (AMD EPYC)."]}}